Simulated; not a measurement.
{"material": "amorphous P₀.₇Si₀.₃O₂.₃₅ on GaN", "family": "amorphous insulators on GaN and silicon carbide", "design": {"channel": "GaN", "host": "P", "guest": "Si", "share": 0.3, "nitrogen": 0}, "what": "one cell of amorphous P₀.₇Si₀.₃O₂.₃₅", "formula": "O80P24Si10", "method": "Quenched from the melt with the learned potential PET-MAD, which also gave the vibrations, and relaxed with its cell in r²SCAN (our DFT code). The gap with vibrations is from one snapshot, so its difference from the gap at rest is noisy. A gap is at Γ. It passes over one filled level for every 20 anions, and up to as many empty ones that are spread over fewer than ten atoms. The optical permittivity is from r²SCAN in VASP.", "check_against_measurements": {"summary": "Barriers for holes were compared with 18 photoemission values from three groups, mostly of simple oxides on GaN. A change of insulator within one group's values was 0.63 eV off, against 1.03 eV for predicting no change, but among the metal oxides alone it was hardly better than predicting no change. Barriers for electrons failed the same check (1.6 eV off, no better than no change), and oxynitrides, the interface's own dipole and the other properties are unchecked.", "properties": {"barrier for holes": {"bar": "missed, with an error in a change of 0.63 eV, where 0.5 was allowed and predicting no change gives 1.03", "least_change_taken_as_resolved": "0.65 eV"}}, "failed": {"barrier for electrons": "an error in a change of 1.63 eV, against a bar of 0.50 and 1.60 for predicting no change"}}, "known_limit": "Against 12 measured cases on GaN and SiC, ten of this method's conduction edges were within about 0.8 eV, as often high as low. MgO's was about 3 eV too low, and that of an oxide of Al and Ti 1.5 eV too high. So a change in the barrier for electrons between insulators was no better than predicting none.", "caveats": ["By our own rule, a cell is partly crystallised if its cations' strongest Bragg peak is over half a perfect crystal's. Glassy ones have 0.15 to 0.4 of it, and some lie between.", "The hybrid's gaps of these glasses can miss those of real films by about 2 eV either way. Silica's is 9.9 eV against a measured 8.9 (Afanas'ev and Stesmans, 2000), and MgO's barriers on GaN are 2.3 eV for holes and 0.1 for electrons, against a measured 1.2 and 2.8 (Supardan and colleagues, 2019)."], "quench_ps": 13.8, "partly_crystallised": false, "density_g_cm3": 1.861, "optical_permittivity_zz": 1.933, "gap_ev": {"r2scan": 4.935, "hse06": 6.072, "dielectric_dependent_pbe0": 9.717, "dielectric_dependent_pbe0_with_vibrations": 9.378}, "cations": {"P": {"anions_around": 3.958, "median_bond_angstrom": 1.575}, "Si": {"anions_around": 4.1, "median_bond_angstrom": 1.624}}, "largest_force_left_ev_angstrom": 0.045, "structure_from_learned_potential": {"lattice_angstrom": [[12.686, 0.0, 0.0], [0.0, 12.686, 0.0], [0.0, 0.0, 12.686]], "sites_fractional": [["O", 0.1553, 0.4894, 0.6319], ["P", 0.5973, 0.2648, 0.704], ["P", 0.3949, 0.1994, 0.7886], ["P", 0.4299, 0.6944, 0.1855], ["Si", 0.0779, 0.1315, 0.9909], ["O", 0.2057, 0.3398, 0.2129], ["O", 0.6215, 0.1496, 0.0667], ["O", 0.9331, 0.1717, 0.7755], ["Si", 0.8611, 0.4002, 0.9455], ["O", 0.1785, 0.1573, 0.2972], ["O", 0.4143, 0.7999, 0.2232], ["O", 0.5637, 0.2964, 0.5997], ["P", 0.1796, 0.1958, 0.415], ["O", 0.2541, 0.6492, 0.5901], ["O", 0.5283, 0.6589, 0.9034], ["O", 0.0407, 0.4565, 0.2973], ["O", 0.7692, 0.0191, 0.1187], ["O", 0.3779, 0.7916, 0.5146], ["O", 0.7753, 0.7979, 0.8424], ["P", 0.1435, 0.614, 0.6431], ["O", 0.0637, 0.6429, 0.5526], ["Si", 0.7268, 0.0582, 0.755], ["P", 0.0111, 0.5735, 0.2647], ["P", 0.7098, 0.1121, 0.1459], ["O", 0.0718, 0.1479, 0.4574], ["O", 0.9805, 0.9783, 0.7965], ["O", 0.0919, 0.0015, 0.0463], ["O", 0.7858, 0.0086, 0.3407], ["O", 0.5321, 0.4373, 0.2234], ["P", 0.0983, 0.3703, 0.9266], ["O", 0.0159, 0.0831, 0.625], ["Si", 0.9539, 0.6159, 0.4938], ["P", 0.8844, 0.4196, 0.608], ["O", 0.7418, 0.7928, 0.6415], ["O", 0.9046, 0.5581, 0.204], ["O", 0.4552, 0.6257, 0.7151], ["O", 0.565, 0.5401, 0.0504], ["O", 0.8236, 0.4281, 0.0644], ["O", 0.7021, 0.5429, 0.1884], ["O", 0.3152, 0.1724, 0.1433], ["O", 0.6476, 0.0967, 0.4619], ["P", 0.182, 0.972, 0.9683], ["O", 0.7934, 0.4855, 0.6608], ["P", 0.098, 0.3931, 0.6929], ["Si", 0.3646, 0.0815, 0.0724], ["O", 0.7747, 0.2195, 0.1605], ["O", 0.5064, 0.2597, 0.7919], ["O", 0.7993, 0.8756, 0.4801], ["O", 0.1312, 0.4113, 0.8088], ["Si", 0.8116, 0.4746, 0.1789], ["P", 0.0452, 0.0401, 0.5129], ["O", 0.144, 0.3171, 0.4084], ["O", 0.9846, 0.4257, 0.9338], ["O", 0.831, 0.2807, 0.9206], ["O", 0.7709, 0.0906, 0.8697], ["O", 0.8288, 0.0431, 0.676], ["P", 0.54, 0.0651, 0.0152], ["O", 0.6398, 0.5671, 0.7689], ["O", 0.3783, 0.5971, 0.4388], ["O", 0.4764, 0.0249, 0.1154], ["O", 0.4007, 0.0959, 0.7414], ["O", 0.929, 0.0242, 0.4643], ["O", 0.6671, 0.9432, 0.7456], ["O", 0.9327, 0.8703, 0.3283], ["O", 0.3121, 0.2673, 0.8297], ["O", 0.9523, 0.2434, 0.2577], ["O", 0.1732, 0.0838, 0.9088], ["O", 0.1162, 0.2942, 0.6401], ["P", 0.2954, 0.5949, 0.3455], ["P", 0.8394, 0.2603, 0.261], ["P", 0.8717, 0.9376, 0.3968], ["O", 0.2902, 0.9883, 0.0363], ["O", 0.5941, 0.7626, 0.7561], ["O", 0.1706, 0.4108, 0.0053], ["O", 0.9491, 0.1214, 0.9823], ["O", 0.3439, 0.6099, 0.2355], ["O", 0.8573, 0.6922, 0.5264], ["P", 0.7034, 0.8262, 0.7587], ["Si", 0.201, 0.2142, 0.1834], ["P", 0.8453, 0.8065, 0.5748], ["O", 0.6532, 0.155, 0.7134], ["O", 0.9409, 0.8473, 0.6218], ["O", 0.67, 0.3493, 0.7622], ["O", 0.7807, 0.2077, 0.358], ["O", 0.19, 0.8729, 0.9117], ["O", 0.9764, 0.4338, 0.6931], ["O", 0.4425, 0.1354, 0.9763], ["O", 0.0771, 0.2528, 0.9153], ["O", 0.6472, 0.1081, 0.257], ["O", 0.5871, 0.9924, 0.9411], ["O", 0.0964, 0.6284, 0.2121], ["P", 0.9449, 0.0587, 0.7235], ["P", 0.7082, 0.1039, 0.3665], ["P", 0.4673, 0.5861, 0.9833], ["Si", 0.874, 0.1643, 0.8922], ["O", 0.3942, 0.5099, 0.9424], ["O", 0.8591, 0.3132, 0.5757], ["O", 0.973, 0.627, 0.3691], ["O", 0.2355, 0.4933, 0.3476], ["O", 0.113, 0.1926, 0.0992], ["O", 0.8046, 0.3796, 0.2659], ["O", 0.5381, 0.6399, 0.2166], ["P", 0.5478, 0.649, 0.7772], ["P", 0.3168, 0.6981, 0.498], ["O", 0.1246, 0.657, 0.7462], ["O", 0.9198, 0.4947, 0.5153], ["P", 0.5815, 0.5277, 0.1744], ["O", 0.7923, 0.4748, 0.8686], ["Si", 0.1532, 0.3968, 0.3107], ["Si", 0.7205, 0.4669, 0.7655], ["O", 0.2739, 0.1765, 0.4757], ["O", 0.1186, 0.9539, 0.5015], ["O", 0.419, 0.6719, 0.0644], ["O", 0.235, 0.6923, 0.3933]]}, "structure_after_r2scan": {"lattice_angstrom": [[12.908, 0.912, 0.65], [0.912, 11.879, 0.231], [0.65, 0.231, 13.517]], "sites_fractional": [["O", 0.1447, 0.4805, 0.6058], ["P", 0.6143, 0.3004, 0.7396], ["P", 0.4345, 0.195, 0.8209], ["P", 0.3864, 0.6901, 0.1745], ["Si", 0.1064, 0.126, 0.982], ["O", 0.1946, 0.3368, 0.1962], ["O", 0.6326, 0.1324, 0.0962], ["O", 0.9711, 0.1559, 0.7777], ["Si", 0.8737, 0.4184, 0.941], ["O", 0.1673, 0.1363, 0.2638], ["O", 0.3495, 0.8052, 0.2024], ["O", 0.5959, 0.3445, 0.6409], ["P", 0.1764, 0.1586, 0.3761], ["O", 0.2007, 0.6679, 0.5648], ["O", 0.484, 0.6995, 0.9105], ["O", 0.0183, 0.4496, 0.2889], ["O", 0.7943, 0.9998, 0.152], ["O", 0.3309, 0.7915, 0.4751], ["O", 0.7781, 0.7642, 0.8382], ["P", 0.0995, 0.6127, 0.6096], ["O", 0.0317, 0.628, 0.5173], ["Si", 0.7612, 0.073, 0.7822], ["P", 0.9741, 0.5794, 0.2704], ["P", 0.7213, 0.1023, 0.1685], ["O", 0.0745, 0.115, 0.4308], ["O", 0.0312, 0.9426, 0.7598], ["O", 0.148, 0.9977, 0.0524], ["O", 0.7979, 0.0241, 0.3621], ["O", 0.5649, 0.4268, 0.1806], ["P", 0.1057, 0.3763, 0.897], ["O", 0.027, 0.0813, 0.6079], ["Si", 0.9172, 0.605, 0.4905], ["P", 0.879, 0.4121, 0.6315], ["O", 0.7168, 0.8145, 0.6646], ["O", 0.8853, 0.577, 0.2003], ["O", 0.4631, 0.703, 0.7215], ["O", 0.5694, 0.572, 0.0335], ["O", 0.8469, 0.4438, 0.0585], ["O", 0.6912, 0.5753, 0.1611], ["O", 0.3185, 0.1594, 0.1213], ["O", 0.6331, 0.1262, 0.4659], ["P", 0.2325, 0.9535, 0.9671], ["O", 0.7921, 0.4983, 0.6886], ["P", 0.1023, 0.3801, 0.6756], ["Si", 0.3952, 0.0665, 0.0587], ["O", 0.7696, 0.2189, 0.1663], ["O", 0.5099, 0.289, 0.8123], ["O", 0.7807, 0.9029, 0.51], ["O", 0.1383, 0.4011, 0.7785], ["Si", 0.8071, 0.4971, 0.1629], ["P", 0.0453, 0.0183, 0.5066], ["O", 0.1386, 0.2926, 0.3845], ["O", 0.9899, 0.4453, 0.906], ["O", 0.8623, 0.2901, 0.919], ["O", 0.8087, 0.0965, 0.8837], ["O", 0.8583, 0.0462, 0.6967], ["P", 0.5803, 0.0382, 0.0427], ["O", 0.629, 0.6055, 0.7939], ["O", 0.3295, 0.5812, 0.4221], ["O", 0.4929, 0.9999, 0.1224], ["O", 0.4742, 0.0951, 0.7634], ["O", 0.9257, 0.022, 0.4823], ["O", 0.6942, 0.9676, 0.7872], ["O", 0.9311, 0.8446, 0.3764], ["O", 0.3376, 0.2326, 0.881], ["O", 0.9383, 0.2271, 0.2519], ["O", 0.1989, 0.0606, 0.8969], ["O", 0.1336, 0.272, 0.629], ["P", 0.2566, 0.5895, 0.3351], ["P", 0.8268, 0.2653, 0.2532], ["P", 0.8681, 0.9388, 0.4278], ["O", 0.3439, 0.9789, 0.0018], ["O", 0.5844, 0.8169, 0.8031], ["O", 0.1747, 0.4207, 0.9585], ["O", 0.9849, 0.1044, 0.9735], ["O", 0.3164, 0.5981, 0.2317], ["O", 0.8207, 0.6932, 0.5396], ["P", 0.7034, 0.837, 0.7833], ["Si", 0.198, 0.2063, 0.1596], ["P", 0.819, 0.8094, 0.5918], ["O", 0.681, 0.1818, 0.7496], ["O", 0.9166, 0.826, 0.6284], ["O", 0.6663, 0.3791, 0.8054], ["O", 0.7574, 0.234, 0.3516], ["O", 0.2483, 0.838, 0.9326], ["O", 0.9778, 0.4236, 0.6905], ["O", 0.4936, 0.1171, 0.9844], ["O", 0.091, 0.2511, 0.9023], ["O", 0.6518, 0.1105, 0.2745], ["O", 0.6547, 0.953, 0.9909], ["O", 0.0559, 0.647, 0.2368], ["P", 0.9782, 0.0448, 0.716], ["P", 0.7014, 0.1237, 0.3755], ["P", 0.4625, 0.595, 0.9788], ["Si", 0.9109, 0.1608, 0.8923], ["O", 0.4345, 0.4968, 0.9353], ["O", 0.8555, 0.2981, 0.6228], ["O", 0.9092, 0.6094, 0.3725], ["O", 0.2019, 0.4866, 0.3366], ["O", 0.1201, 0.2048, 0.0773], ["O", 0.7924, 0.3962, 0.2457], ["O", 0.5015, 0.6408, 0.2005], ["P", 0.5341, 0.7039, 0.7966], ["P", 0.266, 0.705, 0.4701], ["O", 0.0539, 0.6517, 0.7054], ["O", 0.9012, 0.4774, 0.5299], ["P", 0.5825, 0.54, 0.1471], ["O", 0.7867, 0.5004, 0.8842], ["Si", 0.1374, 0.3879, 0.297], ["Si", 0.7179, 0.4957, 0.7935], ["O", 0.2749, 0.1173, 0.4154], ["O", 0.11, 0.9086, 0.4995], ["O", 0.3815, 0.654, 0.0653], ["O", 0.1915, 0.7033, 0.3752]]}, "run_times": ["r²SCAN and HSE06 on the channel's crystal in our DFT code (4 atoms): 11 s on 16 vCPUs (Intel Xeon).", "melt, quench and vibrations of the glass with PET-MAD, 6 runs (114 atoms): 2,326 to 2,442 s each on 4 vCPUs (AMD EPYC).", "r²SCAN relaxation of the glass in our DFT code, 5 runs (114 atoms): 423 to 877 s each on 16 vCPUs (AMD EPYC, Intel Xeon).", "levels of the glass in our DFT code, once with HSE06 and twice with dielectric-dependent PBE0, 5 runs (114 atoms): 280 to 1,039 s each on 16 vCPUs (AMD EPYC, Intel Xeon).", "r²SCAN relaxation of the glass in our DFT code, with no result: 3,830 s on 16 vCPUs (AMD EPYC).", "melt and quench of the insulator on the channel with PET-MAD, 10 runs (291 atoms): 1,271 to 1,742 s each on 16 vCPUs (AMD EPYC).", "r²SCAN relaxation of the stack in our DFT code, 10 runs (381 atoms): 767 to 1,424 s each on 16 vCPUs (Intel Xeon)."]}